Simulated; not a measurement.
{"formula": "CdInPS", "space_group": "R3m", "property": "core-level shift in X-ray photoemission", "of": {"line": "Cd 3d", "reference": "cadmium, in space group 194"}, "method": {"name": "r²SCAN without spin–orbit coupling, with a core electron taken out of one atom in a supercell of 64 atoms, and the valence electrons relaxed (ΔSCF). Our own script subtracts the reference crystal's result", "program": "VASP 6.6.1, with our DFT code and pydefect 0.10.1 for a charged supercell's images", "known_error": "In our tests on 31 lines of mostly covalent crystals with a gap and no oxygen or halogen, it missed the measured shifts by 0.3 eV on average, usually too high, and by about 0.9 in diamond, AlN and ZnS, while in ionic oxides most shifts were about 1 eV too high."}, "notes": ["The hole leaves the supercell charged. The screening part includes a correction of +0.24 eV for its periodic images, with the electrons' permittivity of 7.1 to 7.5 that our DFT code gives in r²SCAN.", "Counted from the valence band's top, as the known error's measurements of such crystals are too, a shift tells as much of that top as of the atom's charge. Counted from the Fermi level, as most spectra are, the line would lie higher by up to that top's real distance from the conduction band. The top is r²SCAN's, whose error differs between kinds of state, so a small shift between two crystals with unlike tops may be the functional's.", "A positive shift is a higher binding energy than the reference's. The initial-state part is from the level's depth in the ground state, and the screening part is positive where the hole is screened less well than in the reference. Satellites, vibrations and surfaces are left out.", "The level's depth is from the crystal's own cell, and the screening part from two runs of the supercell with the same settings, with the hole and without. There the hole's atom is a species of its own, and the others may have softer PAW files.", "The reference was calculated at its measured structure.", "The remaining notes are on the crystal's structure and ground state.", "The gap in r²SCAN+rVV10 is typically 20 to 30% too narrow, by our tests."], "values": {"binding_energy_from_the_valence_band_top_eV": 404.48, "binding_energy_shift_eV": -0.72, "initial_state_part_eV": -1.68, "screening_part_eV": 0.96, "counted_from": "the valence band's top", "reference_counted_from": "the Fermi level"}, "structure": {"cell": {"a": 4.148, "c": 20.371}, "sites": [["Cd", "3a", 0, 0, 0], ["In", "3a", 0, 0, 0.4966], ["P", "3a", 0, 0, 0.1242], ["S", "3a", 0, 0, 0.6208]], "relaxed_in": "r²SCAN+rVV10", "starting_structure": "a calculated one, made by putting other elements into a structure from the Materials Project or the Crystallography Open Database and relaxing it with the learned potential PET-OMat"}, "ground_state": {"method": "r²SCAN+rVV10", "program": "our DFT code", "energy_above_hull_meV_per_atom": 12, "magnetic_order": "none"}, "run_times": {"this_property": ["Our DFT code, r²SCAN DFPT permittivity and Born charges with their ground state (4 atoms, 392 k-points, 1,323-point k-mesh for the density and further k-points of its own for the field's response): 31 s on 16 vCPUs (AMD EPYC).", "pydefect, image-charge correction: 2 s on 4 vCPUs (AMD EPYC).", "Its runs, timed or not, include those on its reference."]}}